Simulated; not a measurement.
{"formula": "GaAl3N4", "space_group": "Cm", "property": "point defect", "of": {"defect": "Ga on Al's site", "site": ["Al", "2a", 0.7503, 0, 0.0836]}, "method": {"name": "DD-RSH-CAM supercell at one k-point, with the atoms held where r²SCAN left them after a search in PBEsol, and corrected for its size", "program": "VASP 6.6.1, with our DFT code for the band gap and the permittivities, and pydefect 0.10.1 for the correction", "known_error": "This sort of defect wasn't checked systematically, but donors' levels deeper than 0.1 eV were 0.4 eV from measured ones on average, and anion vacancies' 0.2 eV."}, "notes": ["An electron that might trap itself beside it wasn't sought. Only the nearest neighbours are listed, so longer bonds may be left out.", "The remaining notes are on the crystal's structure and ground state.", "The gap in r²SCAN is typically 20 to 30% too narrow, by our tests."], "caution": "Some of these results are doubtful; see the notes after them.", "structure": {"cell": {"a": 11.437, "b": 3.125, "c": 5.41, "beta": 118.23}, "sites": [["Ga", "2a", 0, 0, 0], ["Al", "2a", 0.2479, 0, 0.5825], ["Al", "2a", 0.4992, 0, 0.4999], ["Al", "2a", 0.7503, 0, 0.0836], ["N", "2a", 0.1937, 0, 0.1936], ["N", "2a", 0.4357, 0, 0.7633], ["N", "2a", 0.6886, 0, 0.6899], ["N", "2a", 0.9389, 0, 0.2791]], "relaxed_in": "r²SCAN", "starting_structure": "an ordered model of a disordered alloy, made by putting other elements into a structure from the Materials Project or the Crystallography Open Database and relaxing it with the learned potential PET-OMat"}, "values": {"host_band_gap_eV": 5.65, "stable_charges": [0], "transition_levels": []}, "ground_state": {"method": "r²SCAN", "program": "our DFT code", "energy_above_hull_meV_per_atom": 5, "magnetic_order": "none"}, "notes_on_the_results": {"notes": ["Charges from +2 to −2 were calculated, in a supercell of 64 atoms whose images lie 9.7 Å apart. There, at one mean-value k-point, away from Γ, VASP relaxed 18 defect structures with PBEsol, and then, with r²SCAN, the best at each charge that the defect held. A relaxation stops, often at its first step in the second functional, once it is predicted to gain under 4 meV more in the first or 8 meV in the second, and that gain is counted. One that runs out of steps may have up to 50 meV left. The size correction (after Kumagai and Oba) uses a static permittivity of 8.1 to 9.4 by axis. Of three sites it is on the one that is lowest at a charge of 0, by 0.00 and 0.03 eV in PBEsol. Its other charges were started only there, and on another site its levels may differ.", "VASP then ran DD-RSH-CAM on two of the defect's structures and on the perfect cell, with the atoms held. Those are the states that were stable in r²SCAN or might become so, and the hybrid hasn't tested any other charge. The valence-band top is the perfect cell's highest level, moved by r²SCAN's step from its k-point to the true top, and the gap of 5.7 eV is DD-RSH-CAM's by our DFT code. DD-RSH-CAM's share of exact exchange falls from 100% at short range to 22% at long range, which is the inverse of the crystal's electronic permittivity, and is half way between at 0.3 Å.", "The defect is neutral at every Fermi level, with no level found in the gap. No positive state was found to be stable in the gap. No negative state was found to be stable in the gap.", "Counting from the valence-band top, the study from r²SCAN's energies, in HSE06's gap of 4.9 eV, has no level in the gap.", "At a charge of 0, it has 4 N at 1.95 Å, where Al had 4 N at 1.90 Å.", "Another form of this crystal is 3 meV per atom lower, so this one may be unstable to a distortion that this supercell can't hold."]}, "run_times": {"this_property": ["Our DFT code, r²SCAN DFPT permittivity and Born charges with their ground state (8 atoms, 120 k-points, further k-points of its own for the field's response): 10 s on 4 vCPUs (AMD EPYC 9R45).", "Our DFT code, RPA@r²SCAN dielectric matrix at one q-point with its ground state (8 atoms, 9 k-points, 765 empty bands, 150 eV screening cutoff): 15 s on 4 vCPUs (Intel Xeon).", "Our DFT code, DD-RSH-CAM single point (8 atoms, 72 k-points): 17 s on 16 vCPUs (AMD EPYC).", "Our DFT code, r²SCAN single point (8 atoms, 120 k-points): 4 s on 4 vCPUs (Intel Xeon 6975P-C).", "Our DFT code, HSE06 single point (8 atoms, 72 k-points): 10 s on 16 vCPUs (AMD EPYC).", "Our DFT code, r²SCAN single point with band energies (8 atoms, 243 k-points, bands at 4 k-points): 7 s on 4 vCPUs (AMD EPYC 9R45).", "Our DFT code, r²SCAN DFPT Γ-point phonons, permittivity and Born charges with their ground state (8 atoms, 120 k-points, further k-points of its own for the field's response): 43 s on 4 vCPUs (Intel Xeon Platinum 8488C).", "pydefect, finite-size charge corrections, 19 runs: 2 to 3 s each on 4 vCPUs, summing to 39 s.", "Its runs, timed or not, include those on the perfect crystal, and the semilocal search for the defect's structures."]}}